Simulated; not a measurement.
{"formula": "C12H16N2O4S", "space_group": "C2", "property": "spin–orbit splittings at the band edges", "method": {"name": "r²SCAN with spin–orbit coupling", "program": "dft", "known_error": "In our tests on 11 semiconductors with no atom heavier than tellurium, r²SCAN's split-off energies were typically 5% under the measured ones (in Carrier and Wei, arXiv:cond-mat/0403409), while its gaps are usually too narrow, and its spin splittings have had only one test against measurement (Sakano et al., arXiv:1205.3005)."}, "notes": ["The bands, and so the gap, were made self-consistent with spin–orbit coupling, with no atom moved.", "Coordinates of k are in the reciprocal axes of the conventional cell.", "The remaining notes are on the crystal's structure and ground state.", "In a crystal of molecules, the gap in r²SCAN+rVV10 was typically 35 to 45% narrower than by G₀W₀ in our tests."], "values": {"r²SCAN_gap_without_the_coupling_eV": 4.07, "r²SCAN_gap_with_the_coupling_eV": 4.07, "valence_top_at": "zone-boundary point k = (1, 0, 0)", "conduction_bottom_at": "zone-boundary point k = (1, 0, 0)", "valence_spin_splitting_meV": 2, "valence_spin_splitting_coefficient_α_eV_Å": "under 0.05", "conduction_spin_splitting_meV": 0, "conduction_spin_splitting_coefficient_α_eV_Å": "under 0.05"}, "structure": {"cell": {"a": 28.813, "b": 6.085, "c": 7.309, "beta": 94.5}, "sites": [["C", "4c", 0.0313, -0.0275, 0.3029], ["C", "4c", 0.0534, 0.1601, 0.2438], ["C", "4c", 0.0564, 0.5634, 0.838], ["C", "4c", 0.0577, 0.7984, 0.3785], ["C", "4c", 0.0758, 0.3751, 0.7671], ["C", "4c", 0.0849, 0.7368, 0.8997], ["C", "4c", 0.1017, 0.175, 0.2605], ["C", "4c", 0.1059, 0.8111, 0.3953], ["C", "4c", 0.1237, 0.3587, 0.7598], ["C", "4c", 0.1275, 0, 0.3366], ["C", "4c", 0.1329, 0.7234, 0.8906], ["C", "4c", 0.1516, 0.5337, 0.8217], ["H", "4c", -0.0063, 0.9604, 0.2903], ["H", "4c", 0.019, 0.5766, 0.8443], ["H", "4c", 0.0331, 0.2951, 0.1825], ["H", "4c", 0.0408, 0.6516, 0.4248], ["H", "4c", 0.0537, 0.2405, 0.7163], ["H", "4c", 0.0701, 0.8834, 0.9559], ["H", "4c", 0.1193, 0.32, 0.2137], ["H", "4c", 0.127, 0.6762, 0.4523], ["H", "4c", 0.1396, 0.2121, 0.7082], ["H", "4c", 0.1556, 0.8577, 0.9354], ["H", "4c", 0.1911, 0.012, 0.4933], ["H", "4c", 0.1904, 0.148, 0.2893], ["H", "4c", 0.1928, 0.8758, 0.2911], ["H", "4c", 0.2101, 0.4825, 0.68], ["H", "4c", 0.219, 0.6558, 0.8551], ["H", "4c", 0.215, 0.3921, 0.8999], ["O", "4c", 0.2118, 0.0062, 0.7071], ["O", "4c", 0.2159, 0.496, 0.4468], ["O", "4c", 0.221, 0.3137, 0.1548], ["O", "4c", 0.2207, 0.7102, 0.1694], ["N", "4c", 0.1776, 0.0112, 0.3547], ["N", "4c", 0.2016, 0.5146, 0.8128], ["S", "4c", 0.2365, 0.5079, 0.2689]], "relaxed_in": "r²SCAN+rVV10", "starting_structure": "a measured one from the Crystallography Open Database"}, "ground_state": {"method": "r²SCAN+rVV10", "program": "dft", "energy_above_hull_meV_per_atom": 148, "magnetic_order": "none"}, "notes_on_the_results": {"notes": ["Without the coupling, neither edge is a threefold level that lies clear of the other bands, so no split-off energy is given.", "Spins at the valence edge: the band's two branches lie 2.1 meV apart. The edge lies 0.072 Å⁻¹ from the zone-boundary point k = (1, 0, 0), where time reversal makes them meet, and under 1 meV higher than the band there. Near that point they have no splitting that is linear in k, or one with a coefficient under 0.05 eV Å. The fit gives about 0.015, which is too small to be resolved here.", "Spins at the conduction edge: the band's two branches lie within 1 meV of each other. Near the zone-boundary point k = (1, 0, 0) they have no splitting that is linear in k, or one with a coefficient under 0.05 eV Å.", "The remaining notes are on the crystal's structure and ground state.", "Its volume ends 6% smaller than in the measured structure from which it began. The calculation leaves out thermal and zero-point expansion."]}, "run_times": {"this_property": ["r²SCAN single point, 2 runs (70 atoms): 26 s (25 k-points) and 41 s (64 k-points) on 16 vCPUs (Intel Xeon).", "r²SCAN single point with band energies, 2 runs (70 atoms, 25 k-points): 17 s (bands at 25 k-points) and 23 s (bands at 44 k-points) on 16 vCPUs (AMD EPYC).", "r²SCAN+SOC single point with band energies (70 atoms, 25 k-points, with a search for the band edges over many further k-points): 7.2 min on 16 vCPUs (Intel Xeon).", "Together these used 2.4 vCPU-hours."]}}